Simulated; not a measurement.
{"formula": "In2Se2S", "space_group": "I4_1md", "property": "point defect", "of": {"defect": "Se on S's site"}, "method": {"name": "r²SCAN+rVV10 supercell at one k-point, searched from several starting structures in PBEsol, corrected for its size, and set against HSE06's band edges", "program": "VASP 6.6.1, with our DFT code for the band edges and the permittivity, and pydefect 0.10.1 for the correction", "known_error": "This sort of defect wasn't checked systematically, but donors' levels deeper than 0.1 eV were 0.4 eV from measured ones on average, and anion vacancies' 0.6 eV; formation energies were 0.5 eV off for Schottky and Frenkel pairs, nearly all in halides, and a like calculation of neutral oxygen vacancies was 0.8 eV off."}, "notes": ["Charges from +2 to −2 were calculated, in a supercell of 50 atoms whose images lie 12.0 Å apart. There, at one mean-value k-point, away from Γ, VASP relaxed 14 defect structures with PBEsol, and then, with r²SCAN+rVV10, the best at each charge that the defect held. A relaxation stops, often at its first step in the second functional, once it is predicted to gain under 4 meV more in the first or 8 meV in the second, and that gain is counted. One that runs out of steps may have up to 50 meV left. The size correction (after Kumagai and Oba) uses a static permittivity of 7.1 to 8.3 by axis.", "An electron that might trap itself beside it wasn't sought. Only the nearest neighbours are listed, so longer bonds may be left out.", "The remaining notes are on the crystal's structure and ground state.", "The gap in r²SCAN+rVV10 is typically 20 to 30% too narrow, by our tests."], "caution": "Some of these results are doubtful; see the notes after them.", "values": {"stable_charges": null, "transition_levels": null, "formation_energy_with_fermi_level_at_valence_band_top_eV": null, "formation_energy_with_fermi_level_in_mid_gap_eV": null}, "structure": {"cell": {"a": 7.421, "c": 11.952}, "sites": [["In", "8b", 0, 0.2388, 0], ["Se", "8b", 0, 0.24, 0.2171], ["S", "4a", 0, 0, 0.6297]], "relaxed_in": "r²SCAN+rVV10", "starting_structure": "a calculated one from the Alexandria database"}, "ground_state": {"method": "r²SCAN+rVV10", "program": "our DFT code", "energy_above_hull_meV_per_atom": 86, "magnetic_order": "none"}, "notes_on_the_results": {"notes": ["The band edges are HSE06's, by our DFT code, 2.4 eV apart. Aligned by the mean electrostatic potential, HSE06's valence-band top lies 0.29 eV below r²SCAN+rVV10's, and its conduction-band bottom 0.24 eV above r²SCAN+rVV10's, whose gap is 1.83 eV with the supercell's settings. Unless it is said below, a deep level stays put while those edges move, so its depth changes by that edge's shift.", "The defect's levels aren't settled, since at a charge of +2 the whole cell rearranged. Started from the same rearrangement, the perfect supercell gains nothing that matters in PBEsol, so the rearrangement is the defect's own, and reaches too far for this cell.", "The study goes on without counting those runs of the defect, so none of the numbers below is settled. That leaves no calculated state at a charge of +2, though one there may be stable. It may lie far lower, so any formation energy below may be far too high, and any charge beyond those that were calculated is a guess. As the Fermi level rises through the gap, the defect's charge goes from +1 to 0. (+1/0) lies 0.05 eV above the valence-band top and 2.30 eV below the conduction-band bottom: its hole traps itself on a pair of Se that were 3.88 Å apart. That comes from the closed shell's own orbital, counted from the band edge, which avoids the self-interaction that spreads such a carrier. This level moves with that edge, so HSE06's shift is no part of its depth. This study doesn't try the perfect crystal, which may trap a hole as deeply by itself.", "At a charge of 0, it has 2 In at 2.52 Å, where S had 2 In at 2.41 Å. At a charge of +1 the defect has the trapped hole. It is shared by two Se, which close from 3.88 to 3.52 Å and hold 34% of its orbital each.", "Formation energy, not settled: −0.22 eV with the Fermi level in mid-gap (−0.27 eV at the valence-band top and −0.22 eV at the conduction-band bottom), under the conditions of growth that favour the defect most, with chemical potentials, counted from the elements at 0 K, of 0.00 eV for Se and −0.16 eV for S, in equilibrium with solid In₂S₃ from the Materials Project and solid In₂Se₃ (structure by analogy). Where the energy is below zero, the defect would form until it had moved the Fermi level. These energies put the crystal 86 meV per atom above its competing phases of other formulas, so it is taken as level with them, which narrows the chemical potentials' range or fixes them.", "At a charge of +2 at least one starting structure didn't settle, or rearranged the whole cell, and is left out.", "These further numbers aren't settled. A state at a charge of +2 isn't counted, since the whole cell rearranged. If it is counted, then by r²SCAN+rVV10's own states, at +2 and 0, without the trapped one, the uncounted state at a charge of +2 misses being stable by 0.82 eV. The distortion that traps the hole costs 0.49 eV, so that its light would peak at 1.81 eV."]}, "run_times": {"this_property": ["Our DFT code, r²SCAN single point, 2 runs (10 atoms): 5 s (3×3×3 k-mesh) and 13 s (5×5×5 k-mesh) on 4 vCPUs (Intel Xeon).", "Our DFT code, r²SCAN single point with band energies, 4 runs (10 atoms): from 9 s (3×3×3 k-mesh, bands at 8 k-points) to 32 s (3×3×3 k-mesh, bands at 42 k-points) on 4 vCPUs (Intel Xeon), summing to 72 s.", "Our DFT code, HSE06 single point with band energies (10 atoms, 3×3×3 k-mesh, bands at 2 k-points): 61 s on 16 vCPUs (AMD EPYC).", "Our DFT code, r²SCAN DFPT Γ-point phonons, permittivity and Born charges with their ground state (10 atoms, 75 k-points, further k-points of its own for the field's response): 85 s on 4 vCPUs (AMD EPYC 9R45).", "pydefect, finite-size charge corrections, 18 runs: 2 to 4 s each on 4 vCPUs, summing to 50 s.", "Its runs, timed or not, include those on the perfect crystal, and any on an element, but not those behind its hull of competing phases."]}}